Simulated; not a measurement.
{"formula": "Y2Co5Si4", "space_group": "Fmmm", "property": "electric field gradients and quadrupole couplings", "method": {"name": "r²SCAN", "program": "dft", "known_error": "In our tests on 74 crystals, none a known magnet or with a U, 83 quadrupole couplings lay typically 10% from the measured ones, but small ones can be far off, and in four salts with nearly degenerate d orbitals Fe's Mössbauer splittings were mostly 1.6 to 3 times too large."}, "notes": ["The gradients are for atoms at rest. Vzz is the tensor's principal value of largest size. A coupling is the size of eQVzz/h, for the isotope's tabulated quadrupole moment Q (Stone, IAEA, INDC(NDS)-0833, 2021). A site's number counts its element's sites in the structure's order.", "The gradients are those of the magnetic state, whose order, uneven filling of the orbitals or slight distortion can give a site a gradient or an asymmetry that the structure's symmetry forbids. Where it makes a site's atoms differ, the largest is given. An NQR line leaves out the hyperfine field of that order, which would split it.", "The remaining notes are on the crystal's structure and ground state.", "r²SCAN puts the magnetic metals Cr, Fe and Co too low in energy beside many of their compounds, so one that has been made can seem unstable, most of all where that element is among its competing phases."], "caution": "Some of these results are doubtful; see the notes after them.", "structure": {"cell": {"a": 5.333, "b": 9.181, "c": 12.857}, "sites": [["Y", "8i", 0, 0, 0.3672], ["Co", "4a", 0, 0, 0], ["Co", "8e", 0.25, 0.25, 0], ["Co", "8f", 0.25, 0.25, 0.25], ["Si", "16m", 0, 0.1505, 0.1331]], "relaxed_in": "r²SCAN", "starting_structure": "a calculated one from the Alexandria database"}, "values": {"sites": {"Y": {"Vzz_1e21_V_per_m2": 3.82, "asymmetry": 0.37}, "Co1": {"Vzz_1e21_V_per_m2": 3.03, "asymmetry": 0.35, "Vzz_axis": "along b", "isotope": "59Co", "quadrupole_coupling_size_MHz": 30.8, "highest_NQR_line_MHz": 6.51}, "Co2": {"Vzz_1e21_V_per_m2": 5.07, "asymmetry": 1.0, "isotope": "59Co", "quadrupole_coupling_size_MHz": 51.5, "highest_NQR_line_MHz": 9.85}, "Co3": {"Vzz_1e21_V_per_m2": -4.21, "asymmetry": 0.09, "Vzz_axis": "along b", "isotope": "59Co", "quadrupole_coupling_size_MHz": 42.8, "highest_NQR_line_MHz": 9.17}, "Si": {"Vzz_1e21_V_per_m2": 4.45, "asymmetry": 0.96}}}, "ground_state": {"method": "r²SCAN", "program": "dft", "energy_above_hull_meV_per_atom": 106, "magnetic_order": "antiferromagnetic"}, "notes_on_the_results": {"notes": ["By Löwdin's projections, Co1's d orbitals hold 8.03 electrons, and dxy + dx²−y² − (dxz + dyz)/2 − dz² is +0.14, with z along the axis of Vzz; Co2's d orbitals hold 7.93 electrons, and dxy + dx²−y² − (dxz + dyz)/2 − dz² is +0.04, with z along the axis of Vzz; Co3's d orbitals hold 8.06 electrons, and dxy + dx²−y² − (dxz + dyz)/2 − dz² is −0.17, with z along the axis of Vzz. These counts move charge from anions to cations, so they compare only between sites with like neighbours, and to about 0.03 electron. A positive imbalance makes Vzz more positive, but uneven p orbitals, which aren't counted, often outweigh it.", "At Y and Si, a coarser mesh of k-points may change the gradient by up to a quarter, or by 0.04 × 10²¹ V/m² where it is small.", "Where the asymmetry is near 1, Vzz's sign and axis say little.", "The remaining notes are on the crystal's structure and ground state.", "DFT often gives a metal weak moments that the real one lacks, so this one's may not be real.", "Against the structure on which the magnetic orders were first compared, the lowest one's relaxation strains the crystal by up to 1.4% and shifts atoms by up to 0.05 Å."]}, "run_times": {"this_property": ["r²SCAN single point with electric field gradients, 2 runs (11 atoms, spin-polarised): 48 s (576 k-points) and 77 s (1,152 k-points) on 16 vCPUs (AMD EPYC).", "r²SCAN single point (11 atoms, 576 k-points, spin-polarised): 1.8 min on 16 vCPUs (Intel Xeon).", "Together these used 62 vCPU-minutes."]}}